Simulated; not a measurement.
{"formula": "CuFeCr4S8", "space_group": "F-43m", "property": "surface energy and band edges", "of": {"face": "(3 1 1)", "terminations": ["Cr (out of 3 Cr), with 2 S (out of 3 S) at 0.79 Å and Cr at 1.47 Å beneath it as cut", "S (out of 3 S), with S at 0.14 Å, Fe at 0.40 Å, 2 Cr (out of 3 Cr) at 0.79 Å and Cu at 1.14 Å beneath it as cut"]}, "method": {"name": "r²SCAN on a slab", "program": "dft"}, "notes": ["Those differ slightly, which adds to the error of any difference between the runs, and can by itself fail a check.", "The cut isn't flat, but goes round some atoms.", "The cut breaks 8.6 Cr–S (2.43 Å), 3.7 Cu–S (2.28 Å) and 1.2 Fe–S (2.28 Å) bonds per nm², for the two new faces together.", "The slab's two sides differ, so its energy and stress are their means, and any pair of numbers is in the order of the terminations.", "The slab is bare and stoichiometric. A learned potential (PET-OMat) chose its cut.", "The remaining notes are on the crystal's structure and ground state.", "r²SCAN's large moments can open a gap in a chalcogenide or pnictide of Fe, Co or Ni that is really a metal, as FeSe is, though a real gap may also be over twice as wide.", "r²SCAN can choose the wrong magnetic order, or give one to a crystal that really has none."], "caution": "Some of these results are doubtful; see the notes after them.", "structure": {"cell": {"a": 9.907}, "sites": [["Cu", "4a", 0, 0, 0], ["Fe", "4c", 0.25, 0.25, 0.25], ["Cr", "16e", 0.6272, 0.6272, 0.6272], ["S", "16e", 0.3826, 0.3826, 0.3826], ["S", "16e", 0.8669, 0.8669, 0.8669]], "relaxed_in": "r²SCAN", "starting_structure": "a measured one from the Crystallography Open Database", "slab": {"atoms": 84, "thickness_A": 17.9, "surface_cell": {"a": 7.01, "b": 12.13, "gamma": 106.8}}}, "values": {"mean_surface_energy_J_per_m2": null, "ionisation_energy_eV": null, "electron_affinity_eV": null}, "ground_state": {"method": "r²SCAN", "program": "dft", "energy_above_hull_meV_per_atom": 0, "magnetic_order": "ferrimagnetic"}, "notes_on_the_results": {"notes": ["As cut, the slab has an electric field inside, from a polar cut or from charge that passes between its sides, and it wasn't relaxed. Another termination of this face needn't have one. Such a field tilts a slab's levels, and makes its energy depend on its thickness. So its figures are unreliable, and none is given as a value."], "on_the_method": {"known_error": "None applies, since it gives no value."}}, "run_times": {"this_property": ["The learned potential PET-OMat, first guess at the structure, which DFT may not use (14 atoms): 9 s on 4 vCPUs (AMD EPYC).", "The learned potential PET-OMat, screening and relaxations of candidate slabs, 6 runs: from 46 s (at most 96 atoms, 1 face) to 4.0 min (at most 96 atoms, 7 faces) on 16 vCPUs (Intel Xeon), summing to 12 min.", "r²SCAN single point, 20 runs (spin-polarised): from 31 s (42 atoms, 16 k-points, cell with vacuum) to 10 min (84 atoms, 64 k-points, cell with vacuum) on 16 vCPUs (AMD EPYC), summing to 67 min.", "r²SCAN single point, 6 runs (14 atoms, spin-polarised): from 42 s (96 k-points) to 91 s (120 k-points) on 4 vCPUs (AMD EPYC), summing to 6.6 min.", "r²SCAN single point, 4 runs (spin-polarised, cell with vacuum): from 7.8 min (84 atoms, 40 k-points) to 31 min (112 atoms, 32 k-points) on 32 vCPUs, summing to 58 min.", "r²SCAN relaxation in a fixed cell, 6 runs (spin-polarised, cell with vacuum): from 74 s (42 atoms, 12 k-points, 5 steps) to 9.2 min (56 atoms, 8 k-points, 14 steps) on 16 vCPUs (AMD EPYC), summing to 29 min.", "r²SCAN relaxation in a fixed cell (112 atoms, 18 k-points, spin-polarised, cell with vacuum, 5 steps): 9.3 min on 32 vCPUs (AMD EPYC).", "r²SCAN relaxation in a fixed cell (84 atoms, 18 k-points, spin-polarised, cell with vacuum, 7 steps): 2.9 h on 16 vCPUs (AMD EPYC).", "r²SCAN single point with band energies, 2 runs (spin-polarised, cell with vacuum): 7.5 min (84 atoms, 40 k-points, bands at 17 k-points) and 43 min (112 atoms, 32 k-points, bands at 15 k-points) on 32 vCPUs.", "r²SCAN single point with band energies, 2 runs (14 atoms, bands at 1 k-point, spin-polarised): 11 s (3×3×3 k-mesh) and 14 s (4×4×4 k-mesh) on 4 vCPUs (AMD EPYC).", "r²SCAN single point with band energies (70 atoms, 12 k-points, bands at 14 k-points, spin-polarised, cell with vacuum): 3.5 min on 16 vCPUs (AMD EPYC).", "HSE06 single point with band energies (14 atoms, 3×3×3 k-mesh, bands at 1 k-point, spin-polarised): 38 s on 16 vCPUs (AMD EPYC).", "HSE06 single point, unfinished (56 atoms, 6 k-points, spin-polarised, cell with vacuum): 5.0 h on 32 vCPUs (AMD EPYC).", "HSE06 single point (42 atoms, 6 k-points, spin-polarised, cell with vacuum): 61 min on 16 vCPUs (AMD EPYC).", "HSE06 single point, out of memory (70 atoms, 9 k-points, spin-polarised, cell with vacuum): 38 s on 32 vCPUs (AMD EPYC).", "Together these used 315 vCPU-hours.", "These runs were for 6 cuts of its faces together."]}}